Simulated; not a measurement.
{"formula": "SnS", "space_group": "Fddd", "property": "band gap", "method": {"name": "HSE06, without phonons or spin–orbit coupling, but for the values that name the coupling", "program": "dft", "known_error": "In our tests on 27 semiconductors to which it gave under 1 eV, HSE06 missed the measured gap by 0.2 eV on average."}, "notes": ["HSE06's band edges were sought on its k-mesh, at points where the ground state's bands lie at or near their edges, and where its own levels pointed to a narrower gap. So a place that symmetry doesn't fix is usually taken from those bands, and is only rough.", "The change that spin–orbit coupling makes to the gap is from HSE06 made self-consistent with it.", "Coordinates of k are in the reciprocal axes of the conventional cell."], "structure": {"origin_choice": 2, "cell": {"a": 7.451, "b": 9.211, "c": 11.519}, "sites": [["Sn", "16e", 0.3801, 0.125, 0.125], ["S", "16f", 0.125, 0.3253, 0.125]], "relaxed_in": "r²SCAN+rVV10", "starting_structure": "a calculated one from the Alexandria database"}, "values": {"band_gap_eV": 0.49, "gap_type": "indirect", "valence_top_at": "near k = (0.01, 0.87, 0.01)", "conduction_bottom_at": "near k = (0.94, 0, 0)", "least_direct_gap_eV": 0.62, "least_direct_gap_at": "near k = (0, 0.82, 0)", "band_gap_with_spin_orbit_eV": 0.46, "least_direct_gap_with_spin_orbit_eV": 0.6}, "measured": ["Measured on SnS (orthorhombic (GeS-type, Pnma)): band gap 1.16 eV (single crystal, 20 K, x-polarised optical absorption).", "Measured on SnS (herzenbergite, Pnma): band gap 1.1 eV (indirect).", "Measured on SnS (orthorhombic, distorted NaCl): band gap 1.09 eV (300 K, direct).", "Measured on SnS (orthorhombic, Pnma): smallest direct gap 1.3 eV (approximate).", "Measured on SnS (orthorhombic, Pnma): smallest direct gap 1.3 eV (bulk).", "Measured on SnS (α, orthorhombic): smallest direct gap 1.3 eV."], "ground_state": {"method": "r²SCAN+rVV10", "program": "dft", "energy_above_hull_meV_per_atom": 62, "band_gap_eV": 0.27, "band_gap_with_spin_orbit_eV": 0.24, "magnetic_order": "none"}, "notes_on_the_results": {"notes": ["The remaining notes are on the crystal's structure and ground state.", "The crystal lies 62 meV per atom above another structure of this formula, a measured one (COD 8104281) in space group Pnma."]}, "run_times": {"this_property": ["HSE06 single point with band energies, 4 runs (8 atoms): from 11 s (3×3×3 k-mesh, bands at 3 k-points) to 27 s (105 k-points, bands at 17 k-points) on 16 vCPUs (AMD EPYC), summing to 85 s.", "HSE06+SOC single point with band energies (8 atoms, 3×3×3 k-mesh, bands at 3 k-points): 55 s on 16 vCPUs (AMD EPYC).", "Together these used 37 vCPU-minutes."]}}